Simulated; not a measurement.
{"formula": "Rb3Fe2Se4", "space_group": "Pnma", "property": "effective masses", "method": {"name": "r²SCAN+rVV10 without spin–orbit coupling or phonons, as the bare bands' conductivity masses, averaged over each edge's carriers at 300 K", "program": "The DFT code and BoltzTraP2 26.3.1"}, "notes": ["A carrier's mass is the harmonic mean over directions.", "The distance to the next band is the least at one k-point, among the states within 0.1 eV of the edge.", "The moments are held in their order, which a real crystal may have lost at 300 K. Another order, even of nearly the same energy, can halve or double a heavy mass.", "Values are capped at 50 mₑ. A heavier mass is only rough, and the interpolation's noise can make it far too light.", "Coordinates of k are in the reciprocal axes of the conventional cell.", "The remaining notes are on the crystal's structure and ground state.", "Without a U, the gap in r²SCAN+rVV10 of a compound with moments on an open d shell can be several times too narrow.", "r²SCAN+rVV10 can choose the wrong magnetic order, or give one to a crystal that really has none."], "caution": "Some of these results are doubtful; see the notes after them.", "values": {"electron_mass_mₑ": 7.9, "electron_masses_by_direction_mₑ": {"along b": 5.1, "along a": 9.8, "along c": 12}, "electron_density_of_states_mass_mₑ": 5.4, "effective_density_of_conduction_states_at_300_K_per_cm3": 3.2e+20, "conduction_bottom_at": "Γ", "distance_to_the_next_conduction_band_of_its_spin_eV": 0.0, "hole_mass_mₑ": 32, "hole_masses_by_direction_mₑ": {"along c": 25, "along b": 28, "along a": "over 50"}, "hole_density_of_states_mass_mₑ": 12, "effective_density_of_valence_states_at_300_K_per_cm3": 1e+21, "valence_top_at": "Γ", "distance_to_the_next_valence_band_of_its_spin_eV": 0.0}, "structure": {"cell": {"a": 7.687, "b": 11.221, "c": 12.447}, "sites": [["Rb", "4c", 0.0855, 0.25, 0.2326], ["Rb", "8d", 0.072, 0.0678, 0.8654], ["Fe", "8d", 0.0468, 0.1299, 0.5284], ["Se", "4c", 0.2948, 0.25, 0.4672], ["Se", "4c", 0.4109, 0.25, 0.8347], ["Se", "8d", 0.1503, 0.5561, 0.6074]], "relaxed_in": "r²SCAN+rVV10", "starting_structure": "a measured one from the Crystallography Open Database"}, "ground_state": {"method": "r²SCAN+rVV10", "program": "dft", "energy_above_hull_meV_per_atom": 0, "magnetic_order": "antiferromagnetic"}, "notes_on_the_results": {"notes": ["Holes, whose edge lies at Γ: 24.8 mₑ along c, 28.3 along b and 53 along a, with a harmonic mean of 31.7. Their density-of-states mass, with all bands and valleys, is 12.0 mₑ. At the edge's own wavevector, the next band of its spin lies 0.05 eV lower. Among the states within 0.1 eV of the edge, that vertical distance falls to zero.", "HSE06 puts the conduction bottom at zone-boundary point k = (0, 0.5, 0), so the electrons' masses may differ from these.", "The gap of these bands, 1.31 eV, is well under HSE06's, 2.40, but HSE06 can overstate the gaps of such compounds, so either may be the nearer."], "on_the_method": {"known_error": "We have no test on magnets or on bands as narrow as its electrons' and holes', whose masses depend strongly on the functional, and whose real carriers often hop as small polarons."}}, "run_times": {"this_property": ["r²SCAN+rVV10 single point with band energies, 8 runs (36 atoms, 54 k-points, spin-polarised): from 98 s (bands at 1 k-point) to 9.9 min (bands at 160 k-points) on 16 vCPUs (AMD EPYC), summing to 50 min.", "BoltzTraP2, band interpolation and Boltzmann transport (36 atoms, 36 bands, 206 irreducible k-points): 4 s on 4 vCPUs (AMD EPYC).", "Together these used 13 vCPU-hours."]}}